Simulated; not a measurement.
{"material": "amorphous SiO₂/largely crystalline HfO₂ with an oxide layer of 50% Na and 50% Nb", "family": "dipole layers between amorphous silica and largely crystalline hafnia", "design": {"dopant": "Na", "codopant": "Nb", "share": 50}, "added_cations_1e14_per_cm2": {"Na": 3.63, "Nb": 3.63}, "method": "Learned potentials made this structure. NEP89 quenched the two films, and PET-MAD relaxed them, and then, with every mass set to 25 u, melted the middle of the stack at 5000 K, held it at 3200 K for 4.5 ps, cooled it to 1400 K in 9 ps and then to 100 K, and relaxed it. r²SCAN at 500 eV (PAW, Γ point, dipole correction) then relaxed it for up to 12 steps, towards 0.12 eV/Å. Atoms tagged 0 stayed where the potentials put them, and those tagged 2 moved as one body. The undoped stacks' and crystalline oxides' values were calculated beforehand in the DFT code, with the same PAW files. A threshold shift is the vacuum step of a blank, which is the same stack with a layer of HfO₂, less this stack's.", "check_against_measurements": "This method missed its check: for six elements, differences between mean shifts were 0.32 V off, where 0.25 was allowed and predicting no change gives 0.44. That supports a large change's direction, and not its size. The other quantities are unchecked. No measured shift was compared for Na. No measured shift was compared for Nb.", "limits": "There is no silicon channel, gate metal or fixed charge, and the layer was put at the interface by hand. The potentials have no explicit long-range electrostatics. PET-MAD's energies favour large dipoles more than r²SCAN's do, so it probably exaggerates differences between layers. The slab's free faces can set its gap. The melt's height is fixed by an assumed volume for each oxide, which the added thickness mostly repeats.", "note": "This is one small glass. Its step scatters from glass to glass by 0.6 to 1.2 V, depending on the layer, so only the mean of many is a prediction. A state's shares are as the DFT code divides it among the atoms, and another division would give other shares.", "zero_of_the_shifts": "The blank only adds HfO₂ to HfO₂, which should shift nothing, yet its vacuum step lies 0.26 ± 0.05 V from that of the stack with no layer, for an unknown cause. So the zero of these shifts is unsure by about that much, and those from the blank were mostly more negative than the measured ones.", "threshold_shift_of_all_cells_V": {"mean": -1.181, "standard_error": 0.086, "cells": 126, "mean_from_the_stack_with_no_layer": -0.92}, "r2SCAN": {"vacuum_step_hafnia_less_silica_eV": -0.058, "slab_gap_eV": 2.381, "highest_filled_state_shares": {"Si": 0.0, "O": 0.95, "Hf": 0.05, "Na": 0.0, "Nb": 0.0}, "lowest_empty_state_shares": {"Si": 0.01, "O": 0.32, "Hf": 0.01, "Na": 0.01, "Nb": 0.65}, "threshold_shift_V": -1.783, "largest_force_left_eV_per_angstrom": 0.093, "dopants": {"Na": {"effective_coordination_number": 4.97, "oxygen_bond_angstrom": 2.493, "share_of_its_oxygens_on_Si": 0.32, "share_of_its_oxygens_on_Hf": 0.79}, "Nb": {"effective_coordination_number": 4.79, "oxygen_bond_angstrom": 1.923, "share_of_its_oxygens_on_Si": 0.5, "share_of_its_oxygens_on_Hf": 0.33}}, "Si_O_Si_bridges": 42, "oxygens_on_one_Si": 12, "O_O_bonds": 0}, "structure_from_the_learned_potentials": {"cell_angstrom": [10.5, 10.5, 29.0], "elements": "Si O O O O Si Si O O O Si O Si O O Si Si O Si Si O O O O O O O Si O O Si O O O O O O O Si O Si Si O O Si O Si O O O O Si O O O O Si O O O Si O O Si O O Si O O Si Si Si O O O O Hf O O Hf Hf O O O O O Hf O O O O O Hf O O O Hf O O O O O O Hf O O Hf Hf Hf O O O O O Hf O O Hf Hf Hf O O Hf O O Hf O O O O Hf Hf O O Hf O Hf O Hf Hf O Hf Hf O O Na O O O Na Na Nb O O O Nb Na O O O Nb Nb O O", "tags": "11111010010010001101010101001101001111001001101010010010000111100101101111211121121112111212112221221111212212122111111222222121212211222212222211111111111111111111", "positions_angstrom": [[7.603, 2.417, 9.872], [6.638, 9.424, 12.306], [3.177, 8.385, 10.613], [9.067, 9.318, 13.813], [7.389, 3.965, 10.4], [1.683, 9.349, 5.872], [9.15, 6.84, 9.584], [3.358, 4.165, 8.468], [4.925, 0.256, 5.63], [8.159, 7.876, 10.417], [9.61, 0.079, 6.057], [5.833, 0.377, 8.097], [4.704, 1.592, 10.773], [0.012, 7.313, 8.749], [5.95, 8.423, 5.3], [5.747, 9.278, 8.366], [9.554, 2.421, 12.076], [2.337, 6.214, 14.866], [7.364, 8.308, 6.144], [4.019, 2.829, 13.458], [2.105, 6.207, 7.716], [3.248, 4.23, 13.425], [8.967, 1.576, 5.878], [3.698, 3.552, 16.504], [4.511, 8.769, 7.421], [5.834, 9.077, 9.914], [7.072, 8.589, 7.728], [4.584, 9.181, 5.827], [10.068, 1.252, 13.025], [4.058, 0.156, 11.065], [1.116, 0.447, 8.177], [4.858, 2.484, 12.106], [8.209, 4.13, 6.569], [3.106, 8.949, 5.149], [8.234, 6.5, 12.84], [1.033, 5.54, 12.65], [8.526, 3.429, 12.926], [0.849, 10.322, 14.83], [8.014, 2.541, 6.801], [8.266, 6.064, 8.469], [6.713, 8.372, 11.059], [0.682, 6.831, 7.344], [0.907, 7.991, 6.266], [8.944, 0.997, 15.329], [5.842, 9.315, 13.802], [1.533, 2.036, 8.162], [9.857, 0.178, 14.254], [8.243, 2.182, 8.372], [1.515, 5.152, 10.076], [2.145, 10.183, 7.184], [6.48, 2.259, 6.393], [2.61, 9.885, 10.898], [10.131, 0.107, 7.614], [10.202, 5.732, 6.688], [6.205, 1.657, 10.173], [7.892, 6.78, 5.975], [8.597, 5.654, 6.919], [3.987, 2.076, 7.202], [8.492, 9.428, 5.737], [9.619, 5.754, 10.744], [2.497, 5.649, 13.37], [3.91, 6.164, 9.821], [8.688, 1.745, 10.89], [5.31, 1.259, 6.834], [0.48, 10.253, 5.178], [3.552, 2.177, 9.852], [3.064, 2.584, 8.4], [1.58, 10.384, 9.687], [3.435, 6.604, 12.484], [2.675, 5.5, 9.035], [4.064, 7.123, 11.102], [0.471, 4.97, 11.253], [5.119, 2.613, 14.595], [3.684, 5.141, 20.188], [1.983, 9.174, 22.037], [9.037, 10.407, 18.037], [7.566, 0.094, 16.545], [4.259, 2.206, 18.695], [8.982, 9.174, 22.036], [4.827, 1.919, 16.506], [2.076, 6.756, 19.798], [3.734, 8.848, 23.85], [0.235, 0.384, 20.091], [8.025, 8.686, 16.211], [0.95, 8.336, 19.692], [1.979, 1.201, 21.836], [0.063, 4.362, 18.487], [0.42, 5.335, 20.143], [3.842, 7.6, 19.348], [5.482, 3.922, 22.036], [1.687, 3.055, 18.897], [8.983, 3.926, 22.039], [5.554, 0.805, 19.663], [6.987, 2.241, 19.764], [3.732, 1.155, 23.79], [0.231, 6.407, 23.8], [3.734, 10.287, 22.319], [8.581, 5.077, 17.992], [7.233, 6.406, 23.795], [1.984, 3.926, 22.034], [10.023, 7.392, 17.643], [7.248, 10.311, 20.207], [5.812, 0.22, 17.678], [7.141, 3.829, 18.594], [0.235, 3.596, 23.849], [3.727, 0.069, 20.186], [5.482, 7.702, 23.426], [0.232, 10.289, 22.32], [5.45, 6.418, 19.702], [7.231, 3.596, 23.851], [2.012, 5.648, 18.029], [0.232, 8.85, 23.849], [8.98, 1.202, 21.839], [6.978, 5.054, 20.212], [3.432, 4.118, 18.352], [3.564, 0.447, 15.744], [0.209, 4.838, 16.49], [8.822, 1.091, 19.732], [8.11, 6.981, 17.457], [8.982, 7.702, 23.426], [8.984, 6.453, 21.842], [3.734, 6.406, 23.798], [5.482, 2.45, 23.425], [5.48, 1.201, 21.839], [0.232, 1.156, 23.792], [2.094, 1.197, 19.621], [7.231, 8.847, 23.85], [6.783, 2.555, 16.875], [5.48, 6.449, 21.842], [5.406, 4.961, 18.144], [8.983, 2.451, 23.425], [1.982, 7.703, 23.429], [7.758, 6.153, 15.634], [6.701, 7.542, 18.665], [0.233, 5.041, 22.326], [5.484, 9.172, 22.034], [3.733, 5.04, 22.324], [7.233, 1.155, 23.796], [0.402, 9.286, 18.135], [7.233, 5.038, 22.324], [1.981, 6.453, 21.845], [1.983, 2.451, 23.422], [7.234, 10.289, 22.322], [3.732, 3.597, 23.849], [9.288, 2.807, 18.794], [8.812, 3.706, 15.608], [4.227, 9.404, 13.657], [5.716, 7.106, 11.387], [10.175, 7.127, 14.938], [5.378, 5.287, 15.322], [6.878, 1.728, 13.446], [2.655, 10.489, 14.155], [6.371, 10.485, 14.811], [0.178, 3.39, 11.45], [1.854, 0.152, 18.018], [7.483, 4.908, 12.13], [3.704, 9.216, 17.628], [6.069, 4.752, 13.09], [1.71, 8.22, 16.853], [1.922, 9.942, 12.349], [0.959, 6.602, 16.193], [8.322, 7.587, 14.443], [2.809, 1.728, 13.514], [6.347, 7.875, 14.306]]}, "structure_after_r2SCAN": {"cell_angstrom": [10.5, 10.5, 29.0], "elements": "Si O O O O Si Si O O O Si O Si O O Si Si O Si Si O O O O O O O Si O O Si O O O O O O O Si O Si Si O O Si O Si O O O O Si O O O O Si O O O Si O O Si O O Si O O Si Si Si O O O O Hf O O Hf Hf O O O O O Hf O O O O O Hf O O O Hf O O O O O O Hf O O Hf Hf Hf O O O O O Hf O O Hf Hf Hf O O Hf O O Hf O O O O Hf Hf O O Hf O Hf O Hf Hf O Hf Hf O O Na O O O Na Na Nb O O O Nb Na O O O Nb Nb O O", "tags": "11111010010010001101010101001101001111001001101010010010000111100101101111211121121112111212112221221111212212122111111222222121212211222212222211111111111111111111", "positions_angstrom": [[7.608, 2.362, 9.881], [6.655, 9.381, 12.32], [3.13, 8.327, 10.634], [9.082, 9.114, 13.836], [7.435, 3.898, 10.43], [1.683, 9.349, 5.872], [9.16, 6.807, 9.601], [3.358, 4.165, 8.468], [4.925, 0.256, 5.63], [8.156, 7.822, 10.444], [9.61, 0.079, 6.057], [5.833, 0.377, 8.097], [4.696, 1.547, 10.76], [0.012, 7.313, 8.749], [5.95, 8.423, 5.3], [5.747, 9.278, 8.366], [9.54, 2.27, 12.076], [2.318, 6.036, 14.88], [7.364, 8.308, 6.144], [4.051, 2.67, 13.517], [2.105, 6.207, 7.716], [3.317, 4.096, 13.474], [8.967, 1.576, 5.878], [3.749, 3.198, 16.564], [4.511, 8.769, 7.421], [5.852, 9.054, 9.909], [7.072, 8.589, 7.728], [4.584, 9.181, 5.827], [10.043, 1.074, 13.009], [4.043, 0.102, 10.976], [1.116, 0.447, 8.177], [4.862, 2.344, 12.145], [8.209, 4.13, 6.569], [3.106, 8.949, 5.149], [8.271, 6.322, 12.858], [1.064, 5.346, 12.647], [8.521, 3.244, 12.974], [0.86, 10.127, 14.816], [8.014, 2.541, 6.801], [8.266, 6.064, 8.469], [6.704, 8.335, 11.066], [0.682, 6.831, 7.344], [0.907, 7.991, 6.266], [8.966, 0.775, 15.349], [5.866, 9.176, 13.809], [1.533, 2.036, 8.162], [9.867, -0.013, 14.248], [8.243, 2.182, 8.372], [1.522, 5.067, 10.058], [2.145, 10.183, 7.184], [6.48, 2.259, 6.393], [2.594, 9.841, 10.878], [10.131, 0.107, 7.614], [10.202, 5.732, 6.688], [6.187, 1.639, 10.145], [7.892, 6.78, 5.975], [8.597, 5.654, 6.919], [3.987, 2.076, 7.202], [8.492, 9.428, 5.737], [9.657, 5.705, 10.728], [2.517, 5.493, 13.381], [3.908, 6.152, 9.821], [8.666, 1.62, 10.879], [5.31, 1.259, 6.834], [0.48, 10.253, 5.178], [3.553, 2.19, 9.86], [3.064, 2.584, 8.4], [1.564, 10.359, 9.674], [3.408, 6.482, 12.478], [2.675, 5.5, 9.035], [4.037, 7.082, 11.13], [0.471, 4.858, 11.232], [5.158, 2.404, 14.642], [3.741, 4.689, 20.243], [2.046, 8.71, 22.099], [9.087, 10.096, 18.074], [7.624, -0.154, 16.608], [4.271, 1.783, 18.739], [9.045, 8.71, 22.097], [4.873, 1.559, 16.54], [2.123, 6.334, 19.876], [3.797, 8.383, 23.911], [0.293, -0.052, 20.118], [8.027, 8.403, 16.267], [0.957, 7.886, 19.797], [2.042, 0.737, 21.897], [0.116, 3.974, 18.525], [0.462, 4.893, 20.194], [3.893, 7.166, 19.461], [5.546, 3.458, 22.097], [1.707, 2.635, 18.923], [9.046, 3.461, 22.1], [5.612, 0.377, 19.715], [7.026, 1.821, 19.79], [3.795, 0.69, 23.851], [0.294, 5.943, 23.862], [3.797, 9.822, 22.381], [8.616, 4.71, 17.963], [7.296, 5.941, 23.857], [2.047, 3.461, 22.096], [10.02, 7.087, 17.678], [7.309, 9.896, 20.255], [5.85, -0.157, 17.717], [7.219, 3.443, 18.659], [0.298, 3.132, 23.91], [3.79, -0.36, 20.243], [5.545, 7.237, 23.487], [0.295, 9.824, 22.382], [5.497, 5.974, 19.77], [7.294, 3.132, 23.912], [2.047, 5.247, 18.091], [0.295, 8.385, 23.91], [9.043, 0.738, 21.9], [7.054, 4.619, 20.264], [3.454, 3.694, 18.422], [3.57, 0.176, 15.758], [0.255, 4.542, 16.519], [8.865, 0.707, 19.808], [8.116, 6.627, 17.474], [9.045, 7.238, 23.488], [9.047, 5.989, 21.903], [3.797, 5.941, 23.859], [5.545, 1.986, 23.487], [5.543, 0.736, 21.901], [0.295, 0.691, 23.854], [2.172, 0.79, 19.687], [7.294, 8.383, 23.912], [6.851, 2.134, 16.912], [5.543, 5.984, 21.904], [5.463, 4.532, 18.204], [9.046, 1.986, 23.486], [2.045, 7.238, 23.491], [7.734, 5.892, 15.624], [6.717, 7.113, 18.712], [0.296, 4.576, 22.388], [5.547, 8.708, 22.095], [3.796, 4.575, 22.386], [7.296, 0.69, 23.858], [0.441, 8.922, 18.284], [7.296, 4.573, 22.385], [2.044, 5.989, 21.906], [2.046, 1.986, 23.483], [7.297, 9.824, 22.384], [3.795, 3.132, 23.911], [9.316, 2.459, 18.9], [8.836, 3.509, 15.661], [4.254, 9.27, 13.602], [5.676, 7.104, 11.408], [10.176, 6.894, 14.994], [5.365, 4.799, 15.473], [6.935, 1.536, 13.55], [2.662, 10.319, 14.153], [6.369, 10.298, 14.885], [0.123, 3.279, 11.416], [1.931, -0.26, 18.1], [7.505, 4.747, 12.205], [3.769, 8.789, 17.732], [6.068, 4.605, 13.131], [1.767, 7.842, 17.015], [1.914, 9.902, 12.327], [0.956, 6.308, 16.258], [8.345, 7.387, 14.5], [2.832, 1.586, 13.587], [6.397, 7.731, 14.258]]}, "run_times": ["melt and quench of 2 cells with the learned potential PET-MAD, 64 runs (164 atoms): 2,143 to 8,063 s each on 4 vCPUs (AMD EPYC, Intel Xeon).", "r²SCAN relaxation, 127 runs (164 atoms): 98 to 1,112 s each on 16 vCPUs (AMD EPYC, Intel Xeon).", "HSE06 single point, 3 runs (164 atoms): 463 to 929 s each on 16 vCPUs (AMD EPYC, Intel Xeon)."]}